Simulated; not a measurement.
{"formula": "Bi2S3", "space_group": "Pnma", "property": "a calculation that gave no result", "of": {"calculation": "a search for hops corrected by DFT", "settings": {"ion": "S", "by": "interstitial", "charge": 0, "directions": 1}}, "method": {"name": "a search for hops corrected by DFT, for the crystal as relaxed in r²SCAN+rVV10", "program": "UPET 0.3.1, and our DFT code"}, "notes": ["The remaining notes are on the crystal's structure and ground state.", "Without spin–orbit coupling, the gap in r²SCAN+rVV10 of a compound of Pb, Bi or Po can be far wider than the real one, as it is in PbTe and Bi₂Te₃.", "With spin–orbit coupling a gap in r²SCAN+rVV10 is usually too narrow, so it needn't be nearer the real one than the gap without."], "caution": "The crystal's structure or ground state is in some doubt; see the notes after the results.", "structure": {"cell": {"a": 11.361, "b": 3.987, "c": 11.076}, "sites": [["Bi", "4c", 0.0133, 0.25, 0.1743], ["Bi", "4c", 0.3393, 0.25, 0.9672], ["S", "4c", 0.0491, 0.25, 0.6286], ["S", "4c", 0.2141, 0.25, 0.3067], ["S", "4c", 0.3784, 0.25, 0.5572]], "relaxed_in": "r²SCAN+rVV10", "starting_structure": "a measured one from the Crystallography Open Database"}, "ground_state": {"method": "r²SCAN+rVV10", "program": "our DFT code", "energy_above_hull_meV_per_atom": 0, "magnetic_order": "none"}, "notes_on_the_results": {"notes": ["No barrier is given for interstitial S in a neutral cell, since one candidate hop's saddle wasn't reached or wasn't sought, and the learned potential's rough energy halfway along it leaves open that this hop gives a lower path. The search ran in the learned potential PET-MAD, in a supercell of 60 atoms that repeats every 11.1 Å, with the crystal's lattice held. The supercell is neutral, but its interstitial may pass charge to the crystal's bands, and a real one may be charged. As the potential relaxes it, without DFT, the interstitial can rest in several forms. Form A is at (0.22, 0.09, 0.81), with 2 Bi at 2.65 to 2.98 Å and 1 S at 2.04 Å. Form B, which is 0.06 eV higher, is a pair of S atoms 2.03 Å apart that share one S3 site. Form C, which is 0.10 eV higher, is at (0.31, 0.03, 0.25), with 2 Bi at 2.72 to 3.17 Å, 1 S at 2.05 Å and 1 more S at 2.67 Å. Form D, which is 0.23 eV higher, is at (0.11, 0.25, 0.73), with 2 Bi at 2.72 to 2.82 Å and 1 S at 2.02 Å. In r²SCAN+rVV10, with the potential's correction for the cell's size, form A is the lowest, and form B is 0.18 eV higher, form C is 0.25 eV higher and form D is 0.39 eV higher. Energies are counted from the interstitial's lowest form, and the potential's values, with the same correction for the cell's size, are in brackets. Those, and the lengths of the hops, come from structures that the potential relaxed and DFT didn't. The interstitial's hops calculated in r²SCAN+rVV10 are one from form A to form C, of 0.86 Å, with its saddle at 0.34 eV (0.20); one from form A to form C, in which 2 atoms move together, by 1.55 and 1.54 Å, at 0.37 eV (0.20); one from form A to form D, of 1.68 Å, at 0.50 eV (0.31). The potential's own energies, on structures that it relaxed and DFT didn't, give 0.31 eV. Taken as they stand, DFT's give a path along b at 0.50 eV, which includes +0.01 eV for the cell's size, from structures that the potential relaxed and DFT didn't. That figure fails a check, so it may be far off, and doesn't count as a value. For such a defect a potential can be much farther from DFT than for a simple ion in a salt. In the supercell the potential has 0.29 eV for the saddle that limits its own easiest path, and on the same structures, with no atom moved, a second potential, PET-OMat, has 0.31 eV.", "The remaining notes are on the crystal's structure and ground state.", "Only estimates put some other structures of this formula higher, so one may still be lower. They rest partly on a stored DFT result in ABINIT's r²SCAN, shifted by a fit to the scale of our DFT code's r²SCAN+rVV10, and partly on a structure that a learned potential relaxed, and DFT didn't."]}, "run_times": {"this_calculation": ["The learned potential PET-MAD, relaxations and nudged elastic bands for an interstitial's hops (61 atoms, at least 15 paths, minima and saddles relaxed again with 241 atoms): 37 min on 16 vCPUs (Intel Xeon).", "The learned potential PET-MAD, finite-difference Hessian to precondition DFT's steps, 7 runs (61 atoms): 38 to 40 s each on 4 vCPUs (AMD EPYC), summing to 4.6 min.", "Our DFT code, r²SCAN+rVV10 single point, 14 runs (61 atoms, 1 k-point, spin-polarised): 15 to 18 s each on 16 vCPUs (AMD EPYC), summing to 3.8 min.", "Together these used 11 vCPU-hours."]}}